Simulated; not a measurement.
{"formula": "TlSrSmBr6", "space_group": "P-31c", "property": "relaxed structure and formation energy", "method": {"name": "r²SCAN+rVV10", "program": "our DFT code"}, "notes": ["A learned potential took the relaxation's first steps, and DFT finished it. No distortion of lower symmetry was looked for, except any that an order of spins or orbitals brings, so the crystal may be unstable against one.", "The values with spin–orbit coupling rest on a further run, with no atom moved. All the others leave it out. In our tests on six compounds, our DFT code and VASP differed by 0.01 eV per atom on average in the coupling's effect on the formation energy.", "The hull is built from a list of measured and predicted phases of these elements, in the same method. Most of those were relaxed by a learned potential and then loosely by DFT, which in a few left the potential's cell as it was.", "Our list of phases has no other structure of this formula, so none was compared.", "Sm is calculated as trivalent, with its 4f electrons held in the core, so their moment and levels are left out. Its PAW file is pslibrary's, regenerated with an added f projector that was set by agreement with VASP.", "Holding 4f in the core leaves false steps in formation energy from one lanthanide to the next. The energy above the hull mostly cancels these steps. A frozen 4f shell overstates the lanthanides' contraction. In our r²SCAN tests against measured cells, insulators' volumes were typically 2% too large with Pr or Nd and 1 to 2% too small with Dy to Tm, against 0.5% too large with Y, La or Lu. Sm's empty 4f level may really lie below the conduction band, and narrow the gap.", "The gap in r²SCAN+rVV10 is usually too narrow, unless a real 4f level lies inside it.", "With spin–orbit coupling a gap in r²SCAN+rVV10 is usually too narrow, so it needn't be nearer the real one than the gap without.", "Its values with spin–orbit coupling are our DFT code's without it, plus the changes that VASP finds in r²SCAN, since our DFT code can't add it with our PAW files that hold 4f electrons in the core."], "values": {"formation_energy_eV_per_atom": -1.936, "energy_above_hull_meV_per_atom": 65, "band_gap_eV": 3.88, "gap_is_direct": false, "least_direct_gap_eV": 4.09, "density_g_per_cm3": 4.49, "volume_Å3_per_atom": 37.84, "magnetic_order_without_4f_moments": "none", "formation_energy_with_spin_orbit_eV_per_atom": -1.915, "band_gap_with_spin_orbit_eV": 3.73, "least_direct_gap_with_spin_orbit_eV": 3.84, "dimensions_of_bonding": 3, "is_polar": false, "nearest_neighbours_Å": {"Sm–Br": 2.86, "Sr–Br": 3.03, "Tl–Br": 3.28}, "neighbours": {"Tl": "6 Br at 3.28 Å [TlBr₆ octahedron, angles 84 to 96°]", "Sr": "6 Br at 3.03 Å [SrBr₆ octahedron, angles 80 to 95°]", "Sm": "6 Br at 2.86 Å [SmBr₆ octahedron, angles 86 to 95°]", "Br": "1 Sm at 2.86 Å, 1 Sr at 3.03 Å and 1 Tl at 3.28 Å"}, "lowest_mixture_of_other_formulas": [{"formula": "Tl2SmBr5", "space_group": "Pnma", "share_of_atoms": 0.444, "formation_energy_eV_per_atom": -1.6, "structure_is_from": "Alexandria"}, {"formula": "SrBr2", "space_group": "P4/n", "share_of_atoms": 0.333, "formation_energy_eV_per_atom": -2.424, "structure_is_from": "the Materials Project"}, {"formula": "SmBr3", "space_group": "Cmcm", "share_of_atoms": 0.222, "formation_energy_eV_per_atom": -2.167, "structure_is_from": "the Materials Project"}], "energy_above_that_mixture_meV_per_atom": 65}, "structure": {"cell": {"a": 7.667, "c": 13.381}, "sites": [["Tl", "2b", 0, 0, 0], ["Sr", "2c", "1/3", "2/3", 0.25], ["Sm", "2d", "2/3", "1/3", 0.25], ["Br", "12i", 0.0178, 0.375, 0.6269]], "relaxed_in": "r²SCAN+rVV10", "before_relaxation": {"source": "a calculated one from the Alexandria database", "space_group": "P-31c", "cell": {"a": 7.754, "c": 14.136}, "sites": [["Tl", "2b", 0, 0, 0], ["Sr", "2c", "1/3", "2/3", 0.25], ["Sm", "2d", "2/3", "1/3", 0.25], ["Br", "12i", 0.0188, 0.3742, 0.6332]]}}, "notes_on_the_results": {"notes": ["Through its 6 Br, Tl shares corners with 6 Sr and 6 Sm. Through its 6 Br, Sr shares edges with 3 Sm, and corners with 6 Tl. Through its 6 Br, Sm shares edges with 3 Sr, and corners with 6 Tl.", "The formation energy is relative to hcp Tl, fcc Sr (ferromagnetic in r²SCAN+rVV10, unlike the real metal; the moments lower that metal by about 8 meV per Sr atom), rhombohedral Sm and solid Br₂.", "No moments survive from a start with parallel spins.", "The band gap is indirect, from Γ to M. The least direct gap lies at Γ.", "In VASP's r²SCAN, the gap with spin–orbit coupling is 3.78 eV, against 3.93 eV without it. Its band edges weren't searched for again with spin–orbit coupling, so its gap with that may be too wide."], "on_the_method": {"known_error": "On compounds with a large volume per atom in our tests, it missed measured formation enthalpies by 0.06 eV per atom and volumes by 1.7% on average. Its competing phases and elements may have used any of our builds. Put on one zero, their energies agreed within 0.13 meV per atom in nine of ten, but about one magnetic run in fifty ended in another state."}}, "run_times": {"relaxation_and_ground_state": ["The learned potential PET-OMat, first guess at the structure, which DFT may not use (18 atoms): 13 s on 4 vCPUs (AMD EPYC).", "Our DFT code, r²SCAN+rVV10 single point (18 atoms, 18 k-points, spin-polarised): 31 s on 4 vCPUs (Intel Xeon).", "Our DFT code, r²SCAN+rVV10 relaxation, 2 runs (18 atoms): 9 s (75 k-points, 2 steps) and 15 s (18 k-points, 7 steps) on 16 vCPUs (Intel Xeon).", "Our DFT code, r²SCAN+rVV10 single point with band energies, 2 runs (18 atoms, 18 k-points): 11 s (bands at 30 k-points) and 17 s (bands at 20 k-points) on 16 vCPUs (Intel Xeon)."]}}